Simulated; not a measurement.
{"formula": "Rb2PaPu2Se6", "space_group": "C2/m", "property": "refractive index and optical absorption", "method": {"name": "r²SCAN+rVV10 by independent particles, moved to HSE06's gap, without excitons, local fields, phonons or spin–orbit coupling", "program": "dft", "known_error": "We have no test on magnets, and in our tests on 54 other crystals with direct gaps over 1.2 eV, it missed the refractive index measured below the gap by 3% on average."}, "notes": ["Spin–orbit coupling, which is left out, splits a partly filled f shell, and may change the gap and this spectrum markedly.", "The onsets share the error of HSE06's gap. We have no test on such magnets, and in our tests on four magnetic dioxides of actinides HSE06 missed the measured gap by 0.3 eV on average.", "The remaining notes are on the crystal's structure and ground state.", "Few compounds of Pa have been made, so a missing competing phase is likelier than usual.", "A partly filled 5f shell has several states in r²SCAN, and a calculation can end in one that is up to 0.1 eV per atom above the lowest, with another gap and another ranking of the magnetic orders.", "The ground state's moments on protactinium and plutonium are the spins alone, without the orbital moments that spin–orbit coupling brings. The real moments on protactinium and plutonium, and their order, may be quite different, or they may vanish.", "r²SCAN puts the filled 5f levels of protactinium and plutonium too high and the empty ones too low, so the real gap may be much wider than r²SCAN's.", "r²SCAN+rVV10 can choose the wrong magnetic order, or give one to a crystal that really has none."], "caution": "Some of these results are doubtful; see the notes after them.", "values": {"refractive_index_at_long_wavelengths": 2.16, "electronic_permittivity": 4.67, "refractive_index_at_589_nm": 2.36, "refractive_index_at_589_nm_by_polarisation": {"nearly perpendicular to the ab plane": 2.06, "along b": 2.36, "at 3° from a": 2.62}, "birefringence_at_long_wavelengths": 0.255, "birefringence_at_589_nm": 0.557, "abbe_number": null, "onset_of_direct_absorption_at_1_per_μm_eV": 2.23, "onset_above_band_gap_eV": 0.02, "onset_of_direct_absorption_at_10_per_μm_eV": 2.24, "direct_absorption_at_589_nm_per_μm": 0, "efficiency_of_an_ideal_solar_cell_0.5_μm_thick_by_direct_absorption_percent": 11.0}, "structure": {"cell": {"a": 7.408, "b": 12.714, "c": 8.37, "beta": 107.3}, "sites": [["Rb", "4g", 0, 0.1688, 0], ["Pa", "2c", 0, 0, 0.5], ["Pu", "4h", 0, 0.334, 0.5], ["Se", "4i", 0.2592, 0, 0.3045], ["Se", "8j", 0.2292, 0.1637, 0.6957]], "relaxed_in": "r²SCAN+rVV10", "starting_structure": "a calculated one from the Alexandria database"}, "ground_state": {"method": "r²SCAN+rVV10", "program": "dft", "energy_above_hull_meV_per_atom": 14, "magnetic_order": "antiferromagnetic"}, "notes_on_the_results": {"notes": ["Every transition is moved up by 2.02 eV, which makes the least direct gap 2.23 eV, as in HSE06. That is also its band gap, to within 0.02 eV.", "The transition across r²SCAN+rVV10's least direct gap is forbidden or nearly so: its Kane energy 2|p|²/m is under 0.01 eV. No transition at that point up to 3.0 eV higher has a mean Kane energy of 1 eV. But absorption is strong just above that gap, so the transition across the least direct gap doesn't describe the edge.", "Some polarisation reaches 1 per μm at 2.23 eV, but from 2.59 to 2.94 eV none does, and only at 3.16 eV do they all. The first polarisation lies at 4° from a and the last at 32° from c, 72° apart. In between, the strongest absorption falls back to 0.00 per μm, at 2.74 eV.", "Up to 9 eV, the mean ε₂, smoothed by 0.1 eV, has peaks of 0.69 at 3.2 eV, 3.7 at 4.6 eV, 5.3 at 6.2 eV and 5.1 at 6.9 eV.", "The mean index doesn't rise from 656 nm to 486, where it is 2.27 and 2.18, so it has no Abbe number.", "Sunlight (AM1.5G) offers 10.3 mA/cm² above the band gap of 2.22 eV, of which a film 500 nm thick on a mirror, with no reflection at its front, absorbs 6.3. With only the radiative loss of a perfect absorber with that gap, a film's efficiency would be 11.0%. That is as uncertain as the absorption near the edge.", "The shift exceeds the gap that it corrects, so the strength of the absorption near the edge is uncertain. Where that absorption is strong, the index is uncertain too, even at long wavelengths. In a magnet one shift for all transitions is crude, and those within an ion's own shell, which colour many such crystals, are missing. With Pa and Pu, spin–orbit coupling could lower the edge by anything from almost nothing to about 1.2 eV, and no value from this spectrum is corrected for that. If p, d or f levels of Pa and Pu form a band edge, spin–orbit coupling mixes them, which can brighten a weak or forbidden transition, though not one that parity forbids, and can shrink the spread between polarisations. r²SCAN+rVV10 misplaces the f levels of Pa and Pu, so the transitions from or to them are unreliable.", "A weaker band lies below the main absorption, and the onset at 1 per μm may be either's.", "The remaining notes are on the crystal's structure and ground state.", "The ground state's band edges weren't searched for again with spin–orbit coupling, so its gap with that may be too wide."]}, "run_times": {"this_property": ["HSE06 single point with band energies, 2 runs (22 atoms, 12 k-points, bands at 7 k-points, spin-polarised): 25 to 35 min each on 32 vCPUs (Intel Xeon).", "PBEsol+U single point, 2 runs (22 atoms, 4 k-points, spin-polarised): 28 s to 4.7 min each on 4 vCPUs (Intel Xeon).", "PBEsol+U search for the lowest filling of the orbitals (22 atoms, 4 k-points, spin-polarised, light settings): 7.1 min on 4 vCPUs (Intel Xeon).", "r²SCAN+rVV10 single point with independent-particle optics, 2 runs (22 atoms, 60 k-points, spin-polarised): 3.5 min (1 k-point for the optics, 102 empty bands) and 99 min (201 empty bands, k·p interpolation between the k-points) on 16 vCPUs (Intel Xeon).", "Together these used 60 vCPU-hours."]}}